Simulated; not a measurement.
{"formula": "BaV2O2F8", "space_group": "P-1", "property": "electric field gradients and quadrupole couplings", "method": {"name": "r²SCAN+rVV10", "program": "dft", "known_error": "In our tests on 74 crystals, 83 quadrupole couplings of various elements lay typically 10% from the measured ones, and within 25% four times in five, though small ones can be far off."}, "notes": ["The gradients are for atoms at rest. Vzz is the tensor's principal value of largest size. A coupling is the size of eQVzz/h, for the isotope's tabulated quadrupole moment Q (Stone, IAEA, INDC(NDS)-0833, 2021). A site's number counts its element's sites in the structure's order.", "The remaining notes are on the crystal's structure and ground state.", "In our tests on thirteen oxides of pentavalent V, the gap in r²SCAN was from 13% narrower than the measured one to 30% wider, and more often wider."], "caution": "Some of these results are doubtful; see the notes after them.", "values": {"sites": {"Ba": {"Vzz_1e21_V_per_m2": 3.81, "asymmetry": 0.89, "isotope": "137Ba", "quadrupole_coupling_size_MHz": 21.7, "highest_NQR_line_MHz": 12.2}, "V": {"Vzz_1e21_V_per_m2": -1.19, "asymmetry": 0.84, "Vzz_axis": "at 18° to its shortest bond (to O)", "isotope": "51V", "quadrupole_coupling_size_MHz": 1.49, "highest_NQR_line_MHz": 0.295}, "O": {"Vzz_1e21_V_per_m2": -0.88, "asymmetry": 0.4, "isotope": "17O", "quadrupole_coupling_size_MHz": 0.542, "highest_NQR_line_MHz": 0.158}, "F1": {"Vzz_1e21_V_per_m2": 8.15, "asymmetry": 0.3}, "F2": {"Vzz_1e21_V_per_m2": 8.56, "asymmetry": 0.27}, "F3": {"Vzz_1e21_V_per_m2": 8.18, "asymmetry": 0.28}, "F4": {"Vzz_1e21_V_per_m2": 8.61, "asymmetry": 0.4}}}, "structure": {"cell": {"a": 4.838, "b": 5.926, "c": 6.603, "alpha": 107.63, "beta": 107.34, "gamma": 93.85}, "sites": [["Ba", "1a", 0, 0, 0], ["V", "2i", 0.3256, 0.3494, 0.7151], ["O", "2i", 0.3539, 0.2678, 0.4745], ["F", "2i", -0.0325, 0.2023, 0.6722], ["F", "2i", 0.1896, 0.626, 0.7365], ["F", "2i", 0.3119, 0.4667, 0.0977], ["F", "2i", 0.5414, 0.8891, 0.1761]], "relaxed_in": "r²SCAN+rVV10", "starting_structure": "a guess, made by putting other elements into another crystal's structure, and relaxing or resizing it with learned potentials"}, "ground_state": {"method": "r²SCAN+rVV10", "program": "dft", "energy_above_hull_meV_per_atom": 0, "magnetic_order": "none"}, "notes_on_the_results": {"notes": ["By Löwdin's projections, V's d orbitals hold 3.07 electrons, and dxy + dx²−y² − (dxz + dyz)/2 − dz² is −0.40, with z along the axis of Vzz. These counts move charge from anions to cations, so they compare only between sites with like neighbours, and to about 0.03 electron. A positive imbalance makes Vzz more positive, but uneven p orbitals, which aren't counted, often outweigh it.", "Where the asymmetry is near 1, Vzz's sign and axis say little.", "The remaining notes are on the crystal's structure and ground state.", "The crystal's strongest bonds, judged by their lengths, formed layers before its relaxation, and now form a three-dimensional network."]}, "run_times": {"this_property": ["r²SCAN+rVV10 single point with electric field gradients (13 atoms, 270 k-points): 15 s on 16 vCPUs (AMD EPYC).", "r²SCAN+rVV10 single point (13 atoms, 270 k-points): 14 s on 16 vCPUs (AMD EPYC).", "Together these used 7.7 vCPU-minutes."]}}